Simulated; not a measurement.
{"formula": "EuNpO4(OH)·H2O", "space_group": "P-1", "property": "band gap", "method": {"name": "HSE06, without phonons or spin–orbit coupling", "program": "dft", "known_error": "We have no test on such magnets, and in our tests on four magnetic dioxides of actinides HSE06 missed the measured gap by 0.3 eV on average."}, "notes": ["The least direct gap is taken within one spin.", "HSE06 with spin–orbit coupling isn't set up here for magnets.", "Spin–orbit coupling, which is left out, splits a partly filled f shell, and may change this gap markedly.", "Coordinates of k are in the reciprocal axes of the conventional cell.", "The remaining notes are on the crystal's structure and ground state.", "r²SCAN can make the volume of a compound of divalent Eu 5% too small. It also binds trivalent Eu too weakly, by about 0.6 eV for each Eu atom beyond its usual error, in our test against measurement.", "A partly filled 5f shell has several states in r²SCAN, and a calculation can end in one that is up to 0.1 eV per atom above the lowest, with another gap and another ranking of the magnetic orders.", "The ground state's moments on neptunium are the spins alone, without the orbital moments that spin–orbit coupling brings. The real moments on neptunium, and their order, may be quite different, or they may vanish.", "r²SCAN can give a metal moments that are too large, or that the real one lacks, and can choose the wrong order."], "caution": "Some of these results are doubtful; see the notes after them.", "structure": {"cell": {"a": 6.758, "b": 6.65, "c": 6.542, "alpha": 86.85, "beta": 65.9, "gamma": 71.66}, "sites": [["Eu", "2i", 0.1724, 0.4902, 0.1795], ["Np", "1a", 0, 0, 0], ["Np", "1h", 0.5, 0.5, 0.5], ["O", "2i", 0.0725, 0.2674, 0.9868], ["O", "2i", 0.1925, 0.4913, 0.5452], ["O", "2i", 0.1788, 0.8559, 0.1541], ["O", "2i", 0.3155, 0.869, 0.6435], ["O", "2i", 0.3485, 0.1259, 0.2533], ["O", "2i", 0.4594, 0.4653, 0.8063], ["H", "2i", 0.2883, 0.9657, 0.5341], ["H", "2i", 0.3408, -0.0005, 0.1911], ["H", "2i", 0.488, 0.0975, 0.2811]], "relaxed_in": "r²SCAN", "starting_structure": "a guess, made by putting other elements into another crystal's structure, and relaxing or resizing it with learned potentials"}, "values": {"band_gap_eV": 2.5, "gap_type": "between opposite spins", "valence_top_at": "zone-boundary point k = (0.5, 0.5, 0)", "conduction_bottom_at": "zone-boundary point k = (0, 0.5, −0.5)", "least_direct_gap_eV": 2.76, "least_direct_gap_at": "Γ", "band_gap_with_spin_orbit_eV": null}, "ground_state": {"method": "r²SCAN", "program": "dft", "energy_above_hull_meV_per_atom": 0, "band_gap_eV": 0.0, "band_gap_with_spin_orbit_eV": 0.0, "magnetic_order": "ferrimagnetic", "kind_of_order_is_decided_in_this_method": false}, "notes_on_the_results": {"notes": ["The valence top is in the minority spin, and the conduction bottom in the other.", "The moments change markedly in HSE06: one on Np is 0.94 μB and has turned over, against 0.93 μB in r²SCAN.", "The structure was relaxed as a metal's, since r²SCAN leaves it no gap.", "The remaining notes are on the crystal's structure and ground state.", "Its Eu has a moment of about 6 μB, which marks it as trivalent, or nearly so. The real trivalent ion has no moment in its ground state, since its orbital moment, which is left out here, cancels its spin. r²SCAN also puts its one empty majority-spin 4f level at or just above the Fermi level, which closes any real gap or makes it far too narrow.", "The magnetic order is undecided, since the lowest states are too close to rank with confidence.", "The ground state's Fermi level lies about 0.1 eV below a gap of about 1.5 eV, with 2 holes between them for every 22 atoms. r²SCAN puts europium's filled 4f states too high, which often closes a gap, and then makes its magnetic order unreliable. In that functional the crystal's electrons nearly fill whole bands, so the real one may well be a semiconductor. r²SCAN puts the filled 5f levels of neptunium too high and the empty ones too low, which can close a gap, and then makes its magnetic order unreliable. Such salts are usually insulators, so the real crystal may well have a gap."]}, "run_times": {"this_property": ["HSE06 single point, 2 runs (22 atoms, 4×4×4 k-mesh, spin-polarised): 14 to 53 min each on 16 vCPUs.", "PBEsol+U single point, 2 runs (22 atoms, 12 k-points, spin-polarised): 27 s to 2.7 min each on 4 vCPUs (Intel Xeon).", "PBEsol+U search for the lowest filling of the orbitals (22 atoms, 12 k-points, spin-polarised, light settings): 4.1 min on 4 vCPUs (Intel Xeon).", "Together these used 18 vCPU-hours."]}}